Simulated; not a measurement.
{"formula": "Zn3Te2Se", "space_group": "Cc", "property": "self-trapping of a carrier as a small polaron", "of": {"carrier": "hole"}, "method": {"name": "r²SCAN+rVV10 supercell at one k-point, searched from several distortions in PBEsol, with the carrier's self-interaction avoided by taking its energy from an orbital of the distorted, neutral cell and its forces from a run with a twentieth of it", "program": "VASP 6.6.1, with our DFT code for the permittivities", "known_error": "In 34 cases in oxides and halides, of which only three were free holes, it agreed with measurement on whether a carrier traps itself."}, "notes": ["Only a few of the crystal's bonds and sites were distorted, so a trap elsewhere isn't ruled out.", "The values leave out spin–orbit coupling.", "The remaining notes are on the crystal's structure and ground state.", "The gap in r²SCAN+rVV10 is typically 20 to 30% too narrow, by our tests.", "With spin–orbit coupling a gap in r²SCAN+rVV10 is usually too narrow, so it needn't be nearer the real one than the gap without."], "values": {"trapping_energy_eV": 0.0}, "structure": {"cell": {"a": 7.269, "b": 12.589, "c": 7.265, "beta": 109.43}, "sites": [["Zn", "4a", 0, 0.0751, 0], ["Zn", "4a", 0.0044, 0.2396, 0.5187], ["Zn", "4a", 0.0268, 0.4165, 0.0199], ["Te", "4a", 0.3847, 0.0846, 0.1374], ["Te", "4a", 0.3854, 0.253, 0.6371], ["Se", "4a", 0.3853, 0.42, 0.1382]], "relaxed_in": "r²SCAN+rVV10", "starting_structure": "a calculated one from the Alexandria database"}, "ground_state": {"method": "r²SCAN+rVV10", "program": "our DFT code", "energy_above_hull_meV_per_atom": 13, "magnetic_order": "none"}, "notes_on_the_results": {"notes": ["The supercell has 48 atoms, and its images lie 11.1 Å apart. In that cell, at one mean-value k-point, away from Γ, VASP relaxed seven starting distortions with PBEsol, in which none bound the hole, and then the likeliest of them with r²SCAN+rVV10. In r²SCAN+rVV10, at that k-point, the undistorted cell's highest filled orbital is 60% on Te, 21% on Zn and 19% on Se, counting only what lies within spheres about the atoms.", "No self-trapped hole was found. From the likeliest starting structure it spread too far to count as localised in both functionals, even when the forces that it exerts on the atoms were artificially increased. So the trapping energy is given as 0. A large polaron, wider than the cell, isn't ruled out.", "A starting distortion around a single atom was calculated for Te, Zn and Se. A lower state may have been missed, since the starting structures covered one of the three sites of Zn. The valence-band top is mixed with Zn's 3d levels, which r²SCAN+rVV10 puts too high. That favours a free hole, so a hole that would trap itself may have been missed."]}, "run_times": {"this_property": ["Our DFT code, r²SCAN single point, 2 runs (12 atoms): 22 s (5×5×5 k-mesh) and 29 s (36 k-points) on 4 vCPUs.", "Our DFT code, r²SCAN single point with band energies, 2 runs (12 atoms, 36 k-points): 11 s (bands at 83 k-points) and 11 s (bands at 19 k-points) on 16 vCPUs (AMD EPYC).", "Our DFT code, r²SCAN DFPT Γ-point phonons, permittivity and Born charges with their ground state (12 atoms, 60 k-points, 5×5×5 k-mesh for the density and further k-points of its own for the field's response): 3.7 min on 16 vCPUs (AMD EPYC)."]}}